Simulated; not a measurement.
{"formula": "Cs2SrVI6", "space_group": "Fm-3m", "property": "effective masses", "method": {"name": "r²SCAN+U+rVV10 without spin–orbit coupling or phonons, as the bare bands' conductivity masses, averaged over each edge's carriers at 300 K", "program": "The DFT code and BoltzTraP2 26.3.1"}, "notes": ["The distance to the next band is the least at one k-point, among the states within 0.1 eV of the edge.", "The masses are averaged over magnetic domains.", "Spin–orbit coupling on its heavy atoms can change the masses markedly.", "The moments are held in their order, which a real crystal may have lost at 300 K. Another order, even of nearly the same energy, can halve or double a heavy mass.", "These masses can depend strongly on the U, and with the same U two codes differed by a quarter in one of our tests. Real carriers in such a crystal may hop as small polarons, which are left out.", "The remaining notes are on the crystal's structure and ground state.", "In our tests on five chlorides and bromides, the gap in r²SCAN with a U was up to 1.5 eV too narrow.", "r²SCAN+U+rVV10 can choose the wrong magnetic order, or give one to a crystal that really has none."], "caution": "Some of these results are doubtful; see the notes after them.", "structure": {"cell": {"a": 12.048}, "sites": [["Cs", "8c", 0.25, 0.25, 0.25], ["Sr", "4a", 0, 0, 0], ["V", "4b", 0.5, 0.5, 0.5], ["I", "24e", 0.2635, 0, 0]], "relaxed_in": "r²SCAN+U+rVV10 (U = 1 eV on V)", "starting_structure": "a calculated one from the Alexandria database"}, "values": {"electron_mass_mₑ": 1.3, "electron_density_of_states_mass_mₑ": 1.9, "effective_density_of_conduction_states_at_300_K_per_cm3": 6.7e+19, "distance_to_the_next_conduction_band_of_its_spin_eV": 0.05, "hole_mass_mₑ": 4.0, "hole_density_of_states_mass_mₑ": 4.3, "effective_density_of_valence_states_at_300_K_per_cm3": 2.3e+20, "distance_to_the_next_valence_band_of_its_spin_eV": 0.02}, "ground_state": {"method": "r²SCAN+U+rVV10", "program": "dft", "energy_above_hull_meV_per_atom": 53, "magnetic_order": "antiferromagnetic"}, "notes_on_the_results": {"notes": ["The magnetic cell is twice as large as the crystal's primitive cell. That folds the bands, so the next band can be the same one, brought from another wavevector.", "The remaining notes are on the crystal's structure and ground state.", "The spins lie 8.5 Å or more apart and hardly couple, so they would be paramagnetic at all but the lowest temperatures."], "on_the_method": {"known_error": "We have no test on magnets or on bands as narrow as its holes', whose masses depend strongly on the functional and the U, and whose real carriers often hop as small polarons."}}, "run_times": {"this_property": ["r²SCAN+U+rVV10 single point with band energies, 6 runs (20 atoms, 54 k-points, spin-polarised): from 19 s (bands at 1 k-point) to 5.0 min (bands at 320 k-points) on 16 vCPUs (Intel Xeon), summing to 16 min.", "BoltzTraP2, band interpolation and Boltzmann transport (20 atoms, 18 bands, 292 irreducible k-points): 4 s on 4 vCPUs (Intel Xeon).", "Together these used 4.2 vCPU-hours."]}}